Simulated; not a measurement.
{"formula": "YRh2GeSi", "space_group": "I4mm", "property": "orbital make-up of the electronic states", "method": {"name": "r²SCAN, with Löwdin's projections of the states", "program": "our DFT code", "known_error": "In our tests on 61 crystals, our DFT code and VASP agreed within 0.05 eV on a centre and 1 point on a share nine times in ten, but another choice of orbitals often changes a share by 10 to 60% of itself, and typically moves a centre by 0.1 eV, or by 0.3 for an early metal's d and 0.7 for a metal's p."}, "notes": ["Our DFT code projects the states on free atoms' orbitals, made orthogonal by Löwdin's method, and our own script averages over energy, so counts and shares are approximate.", "A shell's centre is the mean energy of the middle 80% of its filled states, over all its element's atoms, and its marks are the means around their 10% and 90% points. Its count includes its share of the bonds, so a formally empty shell has one too.", "Energies are from the Fermi level, and states are counted down to −12 eV, or −17 for Y 4d, Ge 4s, Ge 4p and Si 3p. A shell may have gaps between its marks, so its centre is a mean and needn't be a level. Weight in a distant band can pull a mark far out, and the centre too.", "Densities of states are of both spins, and are converged to about 5%, except beside narrow peaks and in dips. Those at the Fermi level are averaged over about 0.1 eV, so beside a steep edge they take in its tail.", "The rest of the states lies in shells that aren't named, such as most elements' outer s, or in no orbital, as between the atoms. Most metals' empty p shells aren't projected on, so their neighbours' counts and shares take in part of that weight.", "The d shell of Y is wide enough to take in part of the neighbours' states, so its weight in the filled states and at the Fermi level can be too high."], "structure": {"cell": {"a": 4.072, "c": 10.134}, "sites": [["Y", "2a", 0, 0, 0], ["Rh", "4b", 0, 0.5, 0.2434], ["Ge", "2a", 0, 0, 0.3808], ["Si", "2a", 0, 0, 0.6256]], "relaxed_in": "r²SCAN", "starting_structure": "a calculated one from the Open Quantum Materials Database"}, "values": {"filled_shells": {"Y 4d": {"electrons_per_atom": 2.0, "centre_eV": -2.9, "lower_mark_eV": -8.1, "upper_mark_eV": -0.4}, "Rh 4d": {"electrons_per_atom": 8.4, "centre_eV": -3.33, "lower_mark_eV": -5.5, "upper_mark_eV": -1.6}, "Ge 4s": {"electrons_per_atom": 1.3, "centre_eV": -9.72, "lower_mark_eV": -11.0, "upper_mark_eV": -4.8}, "Ge 4p": {"electrons_per_atom": 2.9, "centre_eV": -3.92, "lower_mark_eV": -6.5, "upper_mark_eV": -1.2}, "Si 3p": {"electrons_per_atom": 2.8, "centre_eV": -4.14, "lower_mark_eV": -6.7, "upper_mark_eV": -1.3}}, "states_at_the_fermi_level_per_eV_per_atom": 0.47, "mean_states_per_eV_per_atom_in_ranges_from_the_fermi_level": {"−1.5 to 0 eV": 0.43, "−0.3 to 0 eV": 0.38, "0 to 0.3 eV": 0.46, "0 to 1.5 eV": 0.49}, "shares_at_the_fermi_level_percent": {"Rh 4d": 39, "Y 4d": 31, "Ge 4p": 13, "Si 3p": 9, "Ge 4s": 1, "the rest": 8}, "states_at_the_fermi_level_per_eV_per_atom_of_its_element": {"Y 4d": 0.71, "Rh 4d": 0.45, "Ge 4s": 0.021, "Ge 4p": 0.3, "Si 3p": 0.22}}, "ground_state": {"method": "r²SCAN", "program": "our DFT code", "energy_above_hull_meV_per_atom": 0, "magnetic_order": "none"}, "notes_on_the_results": {"notes": ["Within 1.5 eV of the Fermi level the density of states, per eV and atom and averaged over about 0.1 eV, is highest (0.68) at +0.80 eV. Within 1.5 eV of the Fermi level it is lowest (0.34) at −0.30 eV."]}, "run_times": {"this_property": ["Our DFT code, r²SCAN single point with density of states (5 atoms, 9×9×9 k-mesh, 17×17×17 k-mesh for the density of states): 51 s on 4 vCPUs (AMD EPYC)."]}}